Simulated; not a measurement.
{"formula": "CaTa2O6", "space_group": "Pm-3", "property": "relaxed structure and formation energy", "method": {"name": "r²SCAN", "program": "dft", "known_error": "On oxides and halides in our tests, it missed measured formation enthalpies by 0.07 eV per atom and volumes by 1% on average. Its competing phases and elements may have used any of our builds. Put on one zero, their energies agreed within 0.13 meV per atom in nine of ten, but about one magnetic run in fifty ended in another state."}, "notes": ["A learned potential took the relaxation's first steps, and DFT finished it. No distortion of lower symmetry was looked for, except any that an order of spins or orbitals brings, so the crystal may be unstable against one.", "The values with spin–orbit coupling rest on a further run, with no atom moved. All the others leave it out.", "The hull is built from a list of measured and predicted phases of these elements, in the same method. Most of those were relaxed by a learned potential and then loosely by DFT, which in a few left the potential's cell as it was.", "In our tests the cohesive energies of 22 transition metals missed by 0.4 eV per atom on average, and a compound carries its elements' errors in proportion.", "A label such as Ca1 counts that element's sites, in the structure's order.", "The formation energy is relative to fcc Ca, bcc Ta and O₂ molecules.", "A real form can lie above another if it is made at high pressure or temperature. DFT can also misrank two forms, as r²SCAN puts rutile above anatase, and hcp Co above bcc.", "The gap in r²SCAN is typically 20 to 30% too narrow, by our tests.", "With spin–orbit coupling a gap in r²SCAN is usually too narrow, so it needn't be nearer the real one than the gap without."], "caution": "Some of these results are doubtful; see the notes after them.", "values": {"formation_energy_eV_per_atom": -3.203, "energy_above_hull_meV_per_atom": 87, "cohesive_energy_eV_per_atom": 7.1, "band_gap_eV": 3.0, "gap_is_direct": true, "least_direct_gap_eV": 3.0, "density_g_per_cm3": 7.02, "volume_Å3_per_atom": 13.09, "magnetic_order": "none", "formation_energy_with_spin_orbit_eV_per_atom": -3.2, "band_gap_with_spin_orbit_eV": 2.86, "least_direct_gap_with_spin_orbit_eV": 2.86, "dimensions_of_bonding": 3, "is_polar": false, "nearest_neighbours_Å": {"Ta–O": 1.97, "Ca–O": 2.35}, "neighbours": {"Ca1": "12 O at 2.75 Å", "Ca2": "8 O (4 at 2.35 and 4 at 2.78 Å) [distorted CaO₈ cube; 4 more O at 3.15 Å]", "Ta": "6 O (3 at 1.97 and 3 at 1.98 Å) [TaO₆ octahedron]", "O1": "2 Ta at 1.97 Å (163° apart) and 2 Ca at 2.75 and 2.78 Å", "O2": "2 Ta at 1.98 Å (157° apart) and 1 Ca at 2.35 Å"}, "shortest_distances_of_other_pairs_Å": {"Ca–Ta": 3.37, "Ta–Ta": 3.88}, "lowest_mixture_of_other_formulas": [{"formula": "CaTa4O11", "space_group": "P6_322", "share_of_atoms": 0.593, "formation_energy_eV_per_atom": -3.216, "structure_is_from": "the Materials Project"}, {"formula": "Ca2Ta2O7", "space_group": "P2_1", "share_of_atoms": 0.407, "formation_energy_eV_per_atom": -3.328, "structure_is_by_analogy": true}], "energy_above_that_mixture_meV_per_atom": 58}, "measured": ["Measured on CaTa2O6 (phase not stated): band gap 4.0 eV.", "Measured on CaTa2O6 (Pnma): volume 12.41 Å³/atom (diffraction)."], "structure": {"cell": {"a": 7.781}, "sites": [["Ca", "1a", 0, 0, 0], ["Ca", "3c", 0, 0.5, 0.5], ["Ta", "8i", 0.2508, 0.2508, 0.2508], ["O", "12j", 0, 0.2226, 0.2747], ["O", "12k", 0.5, 0.2895, 0.2173]], "relaxed_in": "r²SCAN", "before_relaxation": {"source": "a calculated one from the Materials Project", "space_group": "Pm-3", "cell": {"a": 7.857}, "sites": [["Ca", "1a", 0, 0, 0], ["Ca", "3c", 0, 0.5, 0.5], ["Ta", "8i", 0.2507, 0.2507, 0.2507], ["O", "12j", 0, 0.2237, 0.273], ["O", "12k", 0.5, 0.2887, 0.2174]]}}, "notes_on_the_results": {"notes": ["Through its 12 O, Ca1 shares faces with 8 Ta, and corners with 12 Ca. Through its 8 O, Ca2 shares edges with 8 Ta, and corners with 4 Ca. Through its 6 O, Ta shares a face with 1 Ca, edges with 3 Ca, and corners with 6 Ta (Ta–O–Ta 157 to 163°).", "The crystal lies 87 meV per atom above another structure of this formula, a measured one (COD 9012587) in space group Pnma. That structure has a formation energy of −3.290 eV per atom and 12.4 Å³ per atom, and is listed with 36 atoms in its primitive cell. On its own mesh of k-points, that structure's gap is 4.1 eV in r²SCAN.", "The relaxed crystal is itself among the listed phases, one from the Materials Project, and the Materials Project or the COD lists a sample in its space group.", "No moments survive from a start with parallel spins.", "The band gap is direct, at Γ.", "Its band edges weren't searched for again with spin–orbit coupling, so its gap with that may be too wide."]}, "run_times": {"relaxation_and_ground_state": ["The learned potential PET-MAD, first guess at the structure, which DFT may not use (36 atoms): 17 s on 4 vCPUs (Intel Xeon).", "r²SCAN single point, 2 runs (36 atoms, 3×3×3 k-mesh): 10 s and 16 s (spin-polarised) on 4 vCPUs (AMD EPYC).", "r²SCAN single point (36 atoms, 5×5×5 k-mesh): 10 s on 16 vCPUs (AMD EPYC).", "r²SCAN relaxation (36 atoms, 3×3×3 k-mesh, 5 steps): 9 s on 16 vCPUs (AMD EPYC).", "r²SCAN single point with band energies (36 atoms, 3×3×3 k-mesh, bands at 22 k-points): 8 s on 16 vCPUs (AMD EPYC).", "r²SCAN single point with band energies, 2 runs (36 atoms, 3×3×3 k-mesh): 12 s (bands at 2 k-points) and 16 s (bands at 9 k-points) on 4 vCPUs (AMD EPYC).", "r²SCAN+SOC single point with band energies (36 atoms, 3×3×3 k-mesh, bands at 8 k-points): 22 s on 16 vCPUs (AMD EPYC).", "Together these used 18 vCPU-minutes."]}}